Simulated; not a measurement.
{"formula": "Ga2O3", "space_group": "C2/m", "property": "the electronic and static permittivities, Born charges and optical vibrations at Γ", "method": {"name": "a repeat of the dielectric response, starting from the crystal as relaxed in r²SCAN", "program": "VASP 6.6.1", "run_in": "r²SCAN", "the_first_calculation_was_run_in": "r²SCAN", "as_run": ["VASP calculated the response to a field from finite fields, and the vibrations at Γ from displacements in r²SCAN, for the crystal as our DFT code relaxed it."], "by_quantity": ["birefringence: r²SCAN, of the electrons alone, at long wavelengths; in size", "refractive index: r²SCAN, of the electrons alone, at long wavelengths"], "the_first_calculation_in_general": "Perturbation theory gives the electronic permittivity and, except in most magnets, the Born charges. Where it can't take the ground state's functional, another stands in. Harmonic vibrations give the ions' part. Against measurements, r²SCAN's electronic permittivity was typically 5% off (HSE06's 2%), at worst 31% high or 66% low, and the top frequency 3%. Across 120 crystals, r²SCAN's static permittivity was typically 4% off below 20, and 21% above. Our DFT code gives the electrons' response and force constants. A repeat uses VASP. Our own scripts take slopes where runs give only forces or Berry phases, impose symmetry and sum rules, find the modes, and apply Gonze and Lee's formulas.", "caveats": ["VASP's response to a field is on a fixed k-mesh, and unlike our DFT code's has no test of its own error."]}, "notes": ["VASP calculated the response to a field from finite fields, and the vibrations at Γ from displacements in r²SCAN, for the crystal as our DFT code relaxed it.", "VASP's response to a field is on a fixed k-mesh, and unlike our DFT code's has no test of its own error. We set its finite fields up to 2.5 times as strong as those from which VASP warns of tunnelling."], "structure": {"cell": {"a": 12.257, "b": 3.039, "c": 5.808, "beta": 103.8}, "sites": [["Ga", "4i", 0.0905, 0, 0.2948], ["Ga", "4i", 0.3413, 0, 0.1855], ["O", "4i", 0.1642, 0, 0.6091], ["O", "4i", 0.1733, 0, 0.0635], ["O", "4i", 0.4963, 0, 0.7562]], "relaxed_in": "r²SCAN", "starting_structure": "a measured one from the Crystallography Open Database"}, "values": {"electronic_permittivity": 3.76, "static_permittivity": 10.9, "refractive_index": 1.939, "birefringence": 0.031, "lowest_optical_vibration_at_Γ_in_cm⁻¹": 111, "highest_vibration_at_Γ_without_the_longitudinal_shift_in_cm⁻¹": 766, "highest_vibration_at_Γ_with_the_longitudinal_shift_in_cm⁻¹": 795}, "notes_on_the_results": {"notes": ["Electronic permittivity ε∞, with the ions held: 3.81 along b, and from 3.69 to 3.78 in the plane of a and c, with a mean of 3.76. Well below the gap and above the vibrations, the mean gives a refractive index of 1.939, and the birefringence is 0.031.", "Born charges in e, as means over directions: Ga1 +2.90 (principal values +2.64, +2.89 and +3.16), Ga2 +3.27, O1 −2.02 (principal values −2.49, −2.10 and −1.47), O2 −2.17 (principal values −2.49, −2.05 and −1.97), O3 −1.98 (principal values −2.32, −2.25 and −1.37).", "Static permittivity, with the ions free and the cell held: 10.2 along b, and from 9.97 to 12.6 in the plane of a and c, with a mean of 10.9. Of the 7.16 that the ions add to the mean, 1.97 comes from the vibration at 204 cm⁻¹ (kinetic energy 85% O and 15% Ga), 1.09 from that at 301 cm⁻¹ (92% O) and 1.06 from that at 431 cm⁻¹ (86% O and 14% Ga). The polar vibrations' mean frequency, weighted by what each adds and taken over inverse squares, is 285 cm⁻¹.", "Optical vibrations at Γ, without the longitudinal shift, run from 111 to 766 cm⁻¹, and number 27. The lowest one's kinetic energy is 90% Ga, and the highest one's 98% O. With the field that a long polar wave brings, the highest frequency in any direction is 795 cm⁻¹, and that vibration's kinetic energy is 86% O and 14% Ga."]}, "run_times": {"this_calculation": ["VASP, r²SCAN finite-field permittivity and Born charges with their ground state (10 atoms, 256 k-points): 28 min on 32 vCPUs (Intel Xeon).", "VASP, r²SCAN forces in one displaced cell for Γ phonons, 20 runs (10 atoms, 96 k-points): 59 s to 5.5 min each on 16 vCPUs, summing to 34 min.", "Together these used 24 vCPU-hours."]}}